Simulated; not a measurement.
{"material": "Au(111) on TiSi₂(001) (C54 structure)", "family": "metal films on silicides and a germanide", "design": {"metal": "Au(111)", "substrate": "TiSi2(001)"}, "interface": "Au(111) on TiSi₂(001) (C54 structure)", "metal_structure": "fcc", "model": "A clean film on a clean face, at 0 K. It is strained to a common cell with at least six of its atoms to a layer, and never to a smaller one or a multiple of that, even where the two lattices match, so it usually meets the face at many different sites. The work of adhesion is the work to part them, or twice the metal's surface energy if that is less. The contact angle follows from it by the Young–Dupré equation.", "method": "r²SCAN+rVV10 with PAW at 450 eV, in the DFT code. The learned potential PET-MAD searched for the face's reconstruction and the film's placing, and DFT relaxed the lowest that it found, with the ceramic's lower half held and the film's outer layers rigid. There is no dipole correction. Each material's crystal and surface energy, and an insulator's band edges, were calculated once beforehand, and aren't among this design's timed runs.", "check_against_measurements": {"summary": "No measurement of wetting was found for these crystals, so the values are unchecked. On insulating oxides and halides, the same method's changes were 0.73 J/m² off, against 0.84 for predicting none.", "properties": {}}, "work_of_adhesion_J_per_m2": 2.45, "work_to_part_J_per_m2": 2.62, "work_to_part_before_sides_relax_J_per_m2": 2.9, "work_to_part_by_PET_MAD_J_per_m2": 2.09, "given_back_as_sides_relax_J_per_m2": {"film": 0.16, "ceramic": 0.13}, "contact_angle_degrees": 0, "metal_surface_energy_J_per_m2": 1.22, "ceramic_surface_energy_mean_of_both_faces_J_per_m2": 2.26, "first_layer_above_highest_ceramic_atom_angstrom": 2.18, "first_layer_to_nearest_ceramic_atom": {"Au–Si": {"least_angstrom": 2.42, "mean_angstrom": 2.64, "film_atoms": 16, "film_atoms_near_the_least": 16, "near_means_within_angstrom": 0.35}, "Au–Ti": {"least_angstrom": 2.76, "mean_angstrom": 2.84, "film_atoms": 16, "film_atoms_near_the_least": 16, "near_means_within_angstrom": 0.35}}, "in_the_top_angstrom_of_a_cell_of_the_bare_face": "1 Ti and 2 Si", "area_angstrom2": 117.5, "film_principal_strains": [0.0619, -0.05], "angle_as_laid_between_film_shortest_in_plane_bond_and_face_shortest_repeat_degrees": 27.0, "k_mesh": [5, 1, 1], "crystals": ["TiSi₂ is indexed in Fddd, with a = 4.771 Å, b = 8.210 Å, c = 8.514 Å, as DFT relaxed it. It started from the Crystallography Open Database's entry 1532210, which PET-MAD relaxed first."], "structure_relaxed_by_PET_MAD": {"cell_angstrom": [[2.397, 4.125, 0.0], [-21.296, 12.375, 0.0], [0.0, 0.0, 26.93]], "elements": ["Si", "Si", "Si", "Si", "Si", "Si", "Si", "Si", "Si", "Si", "Si", "Si", "Ti", "Ti", "Ti", "Ti", "Ti", "Ti", "Ti", "Ti", "Ti", "Ti", "Ti", "Ti", "Si", "Si", "Si", "Si", "Si", "Si", "Si", "Si", "Si", "Si", "Si", "Si", "Ti", "Ti", "Ti", "Ti", "Ti", "Ti", "Si", "Si", "Si", "Si", "Si", "Si", "Si", "Si", "Si", "Si", "Si", "Si", "Ti", "Ti", "Ti", "Ti", "Ti", "Ti", "Si", "Si", "Si", "Si", "Si", "Si", "Si", "Si", "Si", "Si", "Si", "Si", "Au", "Au", "Au", "Au", "Au", "Au", "Au", "Au", "Au", "Au", "Au", "Au", "Au", "Au", "Au", "Au", "Au", "Au", "Au", "Au", "Au", "Au", "Au", "Au", "Au", "Au", "Au", "Au", "Au", "Au", "Au", "Au", "Au", "Au", "Au", "Au", "Au", "Au", "Au", "Au", "Au", "Au", "Au", "Au", "Au", "Au", "Au", "Au", "Au", "Au", "Au", "Au", "Au", "Au", "Au", "Au", "Au", "Au", "Au", "Au", "Au", "Au", "Au", "Au"], "positions_angstrom": [[-12.979, 8.857, 5.513], [-15.329, 12.982, 5.513], [-5.88, 4.732, 5.513], [-8.231, 8.857, 5.513], [-20.077, 12.982, 5.513], [-1.132, 4.732, 5.513], [-13.02, 11.768, 5.513], [-17.768, 11.768, 5.513], [-5.922, 7.643, 5.513], [-10.67, 7.643, 5.513], [1.177, 3.518, 5.513], [-3.571, 3.518, 5.513], [-15.373, 10.312, 5.5], [-17.724, 14.437, 5.5], [-8.274, 6.187, 5.5], [-10.625, 10.312, 5.5], [-1.176, 2.062, 5.5], [-3.527, 6.187, 5.5], [-12.999, 10.312, 7.63], [-17.746, 10.312, 7.63], [-5.9, 6.187, 7.63], [-10.648, 6.187, 7.63], [1.198, 2.062, 7.63], [-3.549, 2.062, 7.63], [-15.394, 11.704, 7.63], [-17.744, 15.828, 7.63], [-8.295, 7.579, 7.63], [-10.646, 11.704, 7.63], [-1.196, 3.454, 7.63], [-3.547, 7.579, 7.63], [-10.604, 8.92, 7.63], [-15.351, 8.92, 7.63], [-3.505, 4.796, 7.63], [-8.253, 4.796, 7.63], [-17.702, 13.045, 7.63], [-1.154, 0.671, 7.63], [-11.847, 8.255, 9.787], [-14.199, 12.381, 9.798], [-4.694, 4.114, 9.787], [-7.067, 8.241, 9.796], [-18.925, 12.381, 9.772], [0.041, 4.113, 9.775], [-11.792, 10.976, 9.76], [-16.556, 10.993, 9.76], [-4.627, 6.834, 9.781], [-9.404, 6.848, 9.79], [-18.866, 15.134, 9.748], [-2.282, 2.725, 9.726], [-14.268, 9.658, 9.743], [-16.598, 13.758, 9.729], [-7.127, 5.51, 9.787], [-9.515, 9.654, 9.782], [-0.004, 1.369, 9.759], [-2.352, 5.519, 9.749], [-11.986, 12.358, 11.853], [-16.654, 12.371, 11.869], [-4.585, 8.226, 11.92], [-9.506, 8.259, 11.92], [2.436, 4.132, 11.924], [-2.16, 4.148, 11.837], [-12.213, 9.672, 11.862], [-16.662, 9.725, 11.932], [-4.767, 5.453, 11.958], [-9.713, 5.5, 11.906], [-18.912, 13.903, 11.909], [-2.232, 1.474, 11.915], [-14.309, 10.946, 11.982], [-16.579, 14.985, 11.886], [-6.764, 6.84, 11.892], [-9.299, 11.023, 11.924], [0.042, 2.628, 11.937], [-1.955, 6.822, 11.866], [-16.526, 19.28, 14.392], [-16.404, 16.481, 13.952], [-19.208, 20.763, 14.036], [-19.071, 17.955, 14.377], [-22.108, 22.509, 13.816], [-21.872, 19.587, 14.259], [-24.662, 24.014, 14.361], [-24.536, 21.166, 14.341], [-27.177, 25.446, 14.357], [-27.129, 22.678, 13.71], [-29.729, 26.926, 13.737], [-29.699, 24.156, 14.351], [-32.418, 28.593, 14.189], [-32.26, 25.671, 14.286], [-35.104, 30.143, 14.306], [-34.944, 27.327, 14.213], [-18.057, 16.607, 16.694], [-15.54, 17.874, 16.657], [-20.823, 18.185, 16.638], [-18.283, 19.486, 16.692], [-23.441, 19.7, 16.637], [-20.915, 21.031, 16.522], [-26.112, 21.268, 16.688], [-23.52, 22.532, 16.642], [-28.716, 22.782, 16.67], [-26.242, 24.06, 16.7], [-31.404, 24.325, 16.659], [-28.9, 25.662, 16.656], [-34.035, 25.891, 16.634], [-31.494, 27.174, 16.605], [-36.704, 27.451, 16.628], [-34.148, 28.717, 16.655], [-17.26, 18.05, 19.063], [-17.128, 15.215, 19.063], [-19.922, 19.597, 19.063], [-19.79, 16.761, 19.063], [-22.584, 21.144, 19.063], [-22.452, 18.308, 19.063], [-25.246, 22.691, 19.063], [-25.114, 19.855, 19.063], [-27.908, 24.238, 19.063], [-27.776, 21.402, 19.063], [-30.57, 25.784, 19.063], [-30.438, 22.949, 19.063], [-33.232, 27.331, 19.063], [-33.1, 24.496, 19.063], [-35.894, 28.878, 19.063], [-35.762, 26.042, 19.063], [-16.462, 19.425, 21.43], [-16.329, 16.59, 21.43], [-19.123, 20.972, 21.43], [-18.991, 18.136, 21.43], [-21.785, 22.519, 21.43], [-21.653, 19.683, 21.43], [-24.447, 24.066, 21.43], [-24.315, 21.23, 21.43], [-27.109, 25.613, 21.43], [-26.977, 22.777, 21.43], [-29.771, 27.16, 21.43], [-29.639, 24.324, 21.43], [-32.433, 28.706, 21.43], [-32.301, 25.87, 21.43], [-35.095, 30.253, 21.43], [-34.963, 27.417, 21.43]]}, "structure_relaxed_by_DFT": {"cell_angstrom": [[2.397, 4.125, 0.0], [-21.296, 12.375, 0.0], [0.0, 0.0, 26.93]], "elements": ["Si", "Si", "Si", "Si", "Si", "Si", "Si", "Si", "Si", "Si", "Si", "Si", "Ti", "Ti", "Ti", "Ti", "Ti", "Ti", "Ti", "Ti", "Ti", "Ti", "Ti", "Ti", "Si", "Si", "Si", "Si", "Si", "Si", "Si", "Si", "Si", "Si", "Si", "Si", "Ti", "Ti", "Ti", "Ti", "Ti", "Ti", "Si", "Si", "Si", "Si", "Si", "Si", "Si", "Si", "Si", "Si", "Si", "Si", "Ti", "Ti", "Ti", "Ti", "Ti", "Ti", "Si", "Si", "Si", "Si", "Si", "Si", "Si", "Si", "Si", "Si", "Si", "Si", "Au", "Au", "Au", "Au", "Au", "Au", "Au", "Au", "Au", "Au", "Au", "Au", "Au", "Au", "Au", "Au", "Au", "Au", "Au", "Au", "Au", "Au", "Au", "Au", "Au", "Au", "Au", "Au", "Au", "Au", "Au", "Au", "Au", "Au", "Au", "Au", "Au", "Au", "Au", "Au", "Au", "Au", "Au", "Au", "Au", "Au", "Au", "Au", "Au", "Au", "Au", "Au", "Au", "Au", "Au", "Au", "Au", "Au", "Au", "Au", "Au", "Au", "Au", "Au"], "positions_angstrom": [[-12.979, 8.857, 5.513], [-15.329, 12.982, 5.513], [-5.88, 4.732, 5.513], [-8.231, 8.857, 5.513], [-20.077, 12.982, 5.513], [-1.132, 4.732, 5.513], [-13.02, 11.768, 5.513], [-17.768, 11.768, 5.513], [-5.922, 7.643, 5.513], [-10.67, 7.643, 5.513], [1.177, 3.518, 5.513], [-3.571, 3.518, 5.513], [-15.373, 10.312, 5.5], [-17.724, 14.437, 5.5], [-8.274, 6.187, 5.5], [-10.625, 10.312, 5.5], [-1.176, 2.062, 5.5], [-3.527, 6.187, 5.5], [-12.999, 10.312, 7.63], [-17.746, 10.312, 7.63], [-5.9, 6.187, 7.63], [-10.648, 6.187, 7.63], [1.198, 2.062, 7.63], [-3.549, 2.062, 7.63], [-15.394, 11.704, 7.63], [-17.744, 15.828, 7.63], [-8.295, 7.579, 7.63], [-10.646, 11.704, 7.63], [-1.196, 3.454, 7.63], [-3.547, 7.579, 7.63], [-10.604, 8.92, 7.63], [-15.351, 8.92, 7.63], [-3.505, 4.796, 7.63], [-8.253, 4.796, 7.63], [-17.702, 13.045, 7.63], [-1.154, 0.671, 7.63], [-11.856, 8.261, 9.793], [-14.208, 12.375, 9.811], [-4.691, 4.113, 9.797], [-7.068, 8.243, 9.795], [-18.927, 12.379, 9.814], [0.05, 4.12, 9.798], [-11.787, 10.965, 9.78], [-16.542, 10.977, 9.767], [-4.626, 6.83, 9.797], [-9.398, 6.841, 9.799], [-18.86, 15.118, 9.757], [-2.286, 2.726, 9.738], [-14.269, 9.659, 9.758], [-16.597, 13.764, 9.744], [-7.136, 5.523, 9.798], [-9.521, 9.664, 9.798], [-0.012, 1.39, 9.768], [-2.363, 5.538, 9.769], [-11.977, 12.355, 11.89], [-16.674, 12.366, 11.89], [-4.61, 8.228, 11.94], [-9.499, 8.259, 11.94], [2.453, 4.136, 11.922], [-2.165, 4.156, 11.865], [-12.225, 9.661, 11.883], [-16.659, 9.705, 11.914], [-4.78, 5.426, 11.971], [-9.709, 5.492, 11.902], [-18.91, 13.914, 11.938], [-2.226, 1.468, 11.927], [-14.315, 10.972, 11.993], [-16.589, 14.963, 11.923], [-6.788, 6.858, 11.9], [-9.308, 11.055, 11.939], [0.026, 2.643, 11.946], [-1.951, 6.838, 11.898], [-16.543, 19.293, 14.374], [-16.398, 16.472, 14.001], [-19.244, 20.8, 14.072], [-19.091, 17.971, 14.339], [-22.126, 22.496, 13.814], [-21.904, 19.61, 14.281], [-24.681, 24.024, 14.373], [-24.549, 21.147, 14.356], [-27.188, 25.432, 14.378], [-27.146, 22.673, 13.708], [-29.73, 26.917, 13.73], [-29.715, 24.165, 14.369], [-32.421, 28.568, 14.215], [-32.258, 25.637, 14.324], [-35.114, 30.12, 14.317], [-34.943, 27.296, 14.18], [-18.06, 16.627, 16.645], [-15.544, 17.898, 16.625], [-20.814, 18.212, 16.6], [-18.277, 19.5, 16.646], [-23.44, 19.713, 16.633], [-20.915, 21.054, 16.515], [-26.117, 21.281, 16.653], [-23.513, 22.55, 16.599], [-28.709, 22.788, 16.632], [-26.242, 24.058, 16.68], [-31.399, 24.329, 16.659], [-28.906, 25.681, 16.62], [-34.042, 25.906, 16.598], [-31.49, 27.184, 16.582], [-36.699, 27.466, 16.592], [-34.153, 28.724, 16.624], [-17.256, 18.057, 18.966], [-17.124, 15.221, 18.966], [-19.918, 19.604, 18.966], [-19.786, 16.768, 18.966], [-22.58, 21.151, 18.966], [-22.448, 18.315, 18.966], [-25.242, 22.698, 18.966], [-25.11, 19.862, 18.966], [-27.904, 24.244, 18.966], [-27.772, 21.409, 18.966], [-30.566, 25.791, 18.966], [-30.433, 22.956, 18.966], [-33.228, 27.338, 18.966], [-33.095, 24.502, 18.966], [-35.89, 28.885, 18.966], [-35.757, 26.049, 18.966], [-16.457, 19.432, 21.333], [-16.325, 16.596, 21.333], [-19.119, 20.979, 21.333], [-18.987, 18.143, 21.333], [-21.781, 22.526, 21.333], [-21.649, 19.69, 21.333], [-24.443, 24.073, 21.333], [-24.311, 21.237, 21.333], [-27.105, 25.619, 21.333], [-26.972, 22.784, 21.333], [-29.767, 27.166, 21.333], [-29.634, 24.33, 21.333], [-32.429, 28.713, 21.333], [-32.296, 25.877, 21.333], [-35.091, 30.26, 21.333], [-34.958, 27.424, 21.333]]}, "work_of_adhesion_is_capped": "The calculated work to part is larger than the metal's own work of cohesion, so the work of adhesion is the latter. The work to part is the interface's, and a margin of under about 0.1 J/m² doesn't settle which would break first.", "run_times": ["search of a film's placings with PET-MAD (136 atoms): 124 s on 16 vCPUs (AMD EPYC).", "r²SCAN+rVV10 relaxation of a slab, 5 runs (64 to 136 atoms): 55 to 364 s each on 16 vCPUs (AMD EPYC, Intel Xeon)."]}